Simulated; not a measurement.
{"formula": "Ce2O2IBr", "space_group": "P4mm", "property": "orbital make-up of the electronic states", "method": {"name": "r²SCAN+U (U = 1 eV on Ce), with Löwdin's projections of the states", "program": "dft", "known_error": "We haven't tested it with a U on an f shell, and without a U another choice of orbitals often changes a share by 10 to 60% of itself, and typically moves a centre by 0.1 eV, or by 0.3 for an early metal's d and 0.7 for a metal's p."}, "notes": ["The DFT code projects the states on free atoms' orbitals, made orthogonal by Löwdin's method, and our own script averages over energy, so counts and shares are approximate.", "A shell's centre is the mean energy of the middle 80% of its filled states, over all its element's atoms, and its marks are the means around their 10% and 90% points. Its count includes its share of the bonds, so a formally empty shell has one too.", "What a shell has below the lowest energy that is counted, as in the 2s bands of N, O and F, is left out, so its count can be short.", "Energies are from the valence-band top, and states are counted down to −12 eV. A shell may have gaps between its marks, so its centre is a mean and needn't be a level. Weight in a distant band can pull a mark far out, and the centre too.", "The U lowers the filled states of the shell that it acts on and raises the empty ones, so these figures depend on its size.", "The shares of the highest filled and the lowest empty state are means over any states that are degenerate with them. Those within 0.3 eV can differ, since a flatter band nearby can outweigh that state.", "The rest of the states lies in shells that aren't named, such as most elements' outer s, or in no orbital, as between the atoms. Most metals' empty p shells aren't projected on, so their neighbours' counts and shares take in part of that weight.", "The d shell of Ce is wide enough to take in part of the neighbours' states, so its weight in the filled states can be too high.", "These states are calculated without spin–orbit coupling, which would split Br 4p, Ce 4f and I 5p.", "The remaining notes are on the crystal's structure and ground state.", "In our tests on UO₂, CeO₂ and CeF₃, the gap in r²SCAN+U was about 1 to 3 eV too narrow (against the measured gaps in Chen and Kaltsoyannis, J. Phys. Chem. C 126, 11426, 2022; Lukens et al., Chemical Science, 2023; and Itoh et al., Journal of Luminescence, 2009).", "r²SCAN+U can choose the wrong magnetic order, or give one to a crystal that really has none."], "caution": "The crystal's structure or ground state is in some doubt; see the notes after the results.", "values": {"filled_shells": {"Ce 5d": {"electrons_per_atom": 1.2, "centre_eV": -4.45, "lower_mark_eV": -5.1, "upper_mark_eV": -3.1}, "Ce 4f": {"electrons_per_atom": 1.2, "centre_eV": -0.51, "lower_mark_eV": -3.5, "upper_mark_eV": -0.1}, "O 2p": {"electrons_per_atom": 4.7, "centre_eV": -4.16, "lower_mark_eV": -5.0, "upper_mark_eV": -3.0}, "I 5p": {"electrons_per_atom": 5.3, "centre_eV": -2.97, "lower_mark_eV": -4.3, "upper_mark_eV": -2.2}, "Br 4p": {"electrons_per_atom": 5.4, "centre_eV": -3.63, "lower_mark_eV": -4.8, "upper_mark_eV": -2.8}}, "shares_within_0.3_eV_of_the_valence_band_top_percent": {"Ce 4f": 97, "O 2p": 1, "Ce 5d": 1}, "shares_within_0.3_eV_of_the_conduction_band_bottom_percent": {"Ce 4f": 90, "Ce 5d": 8, "the rest": 1}, "shares_of_the_highest_filled_state_percent": {"Ce 4f": 91, "O 2p": 6, "Ce 5d": 2, "I 5p": 1}, "shares_of_the_lowest_empty_state_percent": {"Ce 4f": 76, "Ce 5d": 20, "the rest": 3}, "other_spins_edge_below_the_valence_band_top_eV": 1.91, "other_spins_edge_above_the_conduction_band_bottom_eV": 0.56, "top_and_bottom_have_opposite_spins": false}, "structure": {"cell": {"a": 4.09, "c": 8.877}, "sites": [["Ce", "1a", 0, 0, 0], ["Ce", "1b", 0.5, 0.5, 0.2677], ["O", "2c", 0.5, 0, 0.135], ["I", "1a", 0, 0, 0.4824], ["Br", "1b", 0.5, 0.5, 0.823]], "relaxed_in": "r²SCAN+U (U = 1 eV on Ce)", "starting_structure": "a calculated one from the Open Quantum Materials Database"}, "ground_state": {"method": "r²SCAN+U", "program": "dft", "energy_above_hull_meV_per_atom": 5, "magnetic_order": "ferromagnetic", "kind_of_order_is_decided_in_this_method": false}, "notes_on_the_results": {"notes": ["The remaining notes are on the crystal's structure and ground state.", "The crystal's relaxation moved far from the starting structure.", "The magnetic order is undecided, since the lowest states are too close to rank with confidence.", "An order of the f orbitals strains the crystal by up to 0.3% and shifts atoms by up to 0.02 Å, which is averaged out in the structure that is given.", "The electrons with a U may settle in several states, and this is the lowest that a search found in this cell."]}, "run_times": {"this_property": ["r²SCAN+U single point with density of states (6 atoms, 108 k-points, 1,372-point k-mesh for the density of states, spin-polarised): 1.7 min on 16 vCPUs (Intel Xeon)."]}}